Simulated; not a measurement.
{"formula": "CsLi(NH2)2", "space_group": "P6_222", "property": "Raman spectrum", "method": {"name": "harmonic modes at Γ, from force constants, Born charges and Raman tensors by perturbation theory in r²SCAN, with Placzek's formula for a powder's areas at 532 nm and 300 K, off resonance", "program": "The DFT code, with our own scripts for the modes, their symmetries and their areas", "known_error": "In our tests on 40 insulators, half of 110 measured Raman lines were met within 1.4%, and nine in ten within 7%; the line of largest area was the one that is measured strongest in 8 of 10 crystals (whose spectra we took from memory), and no efficiency was set against a measured one."}, "notes": ["Strongest means of largest area. Widths aren't calculated, and a narrow line may stand taller.", "Only a few kinds of bond are examined in naming a mode's motion, so it may also stretch others.", "Polar modes are given at their transverse frequencies, with only the Raman area that is scattered within about 15 cm⁻¹ of those. Their longitudinal and oblique waves scatter at other frequencies, and are left out of the lines, the total and the shares.", "The remaining notes are on the crystal's structure and ground state.", "The gap in r²SCAN is typically 20 to 30% too narrow, by our tests."], "caution": "Some of these results are doubtful; see the notes after them.", "structure": {"cell": {"a": 6.319, "c": 8.3}, "sites": [["Cs", "3c", 0.5, 0, 0], ["Li", "3b", 0, 0, 0.5], ["N", "6i", 0.1439, 0.2878, 0], ["H", "12k", 0.0957, 0.4039, 0.052]], "relaxed_in": "r²SCAN", "starting_structure": "a calculated one from the Materials Project"}, "values": {"lines_allowed_by_symmetry": 27, "strongest_line_cm-1": 3414, "strongest_line_percent_of_area": 24, "strongest_line_efficiency_1e-9_per_cm_per_sr": 150, "total_efficiency_1e-9_per_cm_per_sr": 620, "lines": [{"frequency_cm-1": 45, "symmetry": "E1", "area_percent_of_strongest": null, "kinetic_energy_and_motion": "Cs 97%"}, {"frequency_cm-1": 67, "symmetry": "E2", "area_percent_of_strongest": 3, "kinetic_energy_and_motion": "Cs 100%"}, {"frequency_cm-1": 80, "symmetry": "E1", "area_percent_of_strongest": "<1", "kinetic_energy_and_motion": "N 61%, Cs 24%; shifts NH₂ groups"}, {"frequency_cm-1": 147, "symmetry": "E1", "area_percent_of_strongest": 3, "kinetic_energy_and_motion": "N 69%, H 17%; shifts NH₂ groups"}, {"frequency_cm-1": 186, "symmetry": "E1", "area_percent_of_strongest": 89, "kinetic_energy_and_motion": "N 62%, H 37%; turns NH₂ groups"}, {"frequency_cm-1": 196, "symmetry": "E2", "area_percent_of_strongest": "<1", "kinetic_energy_and_motion": "N 89%; shifts NH₂ groups"}, {"frequency_cm-1": 224, "symmetry": "E1", "area_percent_of_strongest": 22, "kinetic_energy_and_motion": "H 67%, N 31%; shifts NH₂ groups"}, {"frequency_cm-1": 252, "symmetry": "E2", "area_percent_of_strongest": 11, "kinetic_energy_and_motion": "N 80%; shifts NH₂ groups"}, {"frequency_cm-1": 309, "symmetry": "E1", "area_percent_of_strongest": 12, "kinetic_energy_and_motion": "H 64%, Li 20%, N 16%; turns NH₂ groups"}, {"frequency_cm-1": 315, "symmetry": "E2", "area_percent_of_strongest": "<1", "kinetic_energy_and_motion": "N 83%, H 17%; shifts NH₂ groups"}, {"frequency_cm-1": 326, "symmetry": "A1", "area_percent_of_strongest": 3, "kinetic_energy_and_motion": "N 88%; shifts NH₂ groups"}, {"frequency_cm-1": 337, "symmetry": "E2", "area_percent_of_strongest": 14, "kinetic_energy_and_motion": "H 88%; turns NH₂ groups"}, {"frequency_cm-1": 377, "symmetry": "E1", "area_percent_of_strongest": 18, "kinetic_energy_and_motion": "H 46%, Li 45%"}, {"frequency_cm-1": 435, "symmetry": "E2", "area_percent_of_strongest": 3, "kinetic_energy_and_motion": "Li 58%, H 30%"}, {"frequency_cm-1": 435, "symmetry": "E1", "area_percent_of_strongest": "<1", "kinetic_energy_and_motion": "Li 60%, H 33%"}, {"frequency_cm-1": 495, "symmetry": "E2", "area_percent_of_strongest": 7, "kinetic_energy_and_motion": "H 95%; turns NH₂ groups"}, {"frequency_cm-1": 544, "symmetry": "A1", "area_percent_of_strongest": 47, "kinetic_energy_and_motion": "H 100%; turns NH₂ groups"}, {"frequency_cm-1": 551, "symmetry": "E2", "area_percent_of_strongest": 11, "kinetic_energy_and_motion": "H 69%, Li 27%; turns NH₂ groups"}, {"frequency_cm-1": 552, "symmetry": "E1", "area_percent_of_strongest": "<1", "kinetic_energy_and_motion": "H 47%, Li 45%"}, {"frequency_cm-1": 1514, "symmetry": "E2", "area_percent_of_strongest": "<1", "kinetic_energy_and_motion": "H 92%; bends NH₂ groups"}, {"frequency_cm-1": 1546, "symmetry": "E1", "area_percent_of_strongest": "<1", "kinetic_energy_and_motion": "H 92%; bends NH₂ groups"}, {"frequency_cm-1": 1549, "symmetry": "A1", "area_percent_of_strongest": 3, "kinetic_energy_and_motion": "H 93%; bends NH₂ groups"}, {"frequency_cm-1": 3404, "symmetry": "E1", "area_percent_of_strongest": 21, "kinetic_energy_and_motion": "H 96%; stretches N–H symmetrically"}, {"frequency_cm-1": 3410, "symmetry": "E2", "area_percent_of_strongest": "<1", "kinetic_energy_and_motion": "H 96%; stretches N–H symmetrically"}, {"frequency_cm-1": 3414, "symmetry": "A1", "area_percent_of_strongest": 100, "kinetic_energy_and_motion": "H 96%; stretches N–H symmetrically"}, {"frequency_cm-1": 3482, "symmetry": "E1", "area_percent_of_strongest": 10, "kinetic_energy_and_motion": "H 92%; stretches N–H antisymmetrically"}, {"frequency_cm-1": 3495, "symmetry": "E2", "area_percent_of_strongest": 35, "kinetic_energy_and_motion": "H 92%; stretches N–H antisymmetrically"}], "optical_modes_by_where_symmetry_allows_them": {"Raman": "4A1 + 11E2", "infrared": "6A2", "Raman and infrared": "12E1", "neither Raman nor infrared": "7B1 + 6B2"}, "mean_electronic_permittivity": 2.88}, "ground_state": {"method": "r²SCAN", "program": "dft", "energy_above_hull_meV_per_atom": 0, "magnetic_order": "none"}, "notes_on_the_results": {"notes": ["Its lines under 50 cm⁻¹ aren't counted among the strongest, in the shares or in the efficiencies. They lie close to the laser's own line, and their areas go nearly as the inverse square of an unsure frequency. As calculated, and in percent of the strongest line above 50 cm⁻¹, the area is 2 at 45 cm⁻¹.", "The line at 186 cm⁻¹ is 89% as strong as the strongest, so a small error could make them change places.", "In the vibration at 3414 cm⁻¹, with the largest move of an atom taken as 0.1 Å, the first-order changes of length include +0.10 Å for N–H (1.02 Å long).", "With a least direct gap of only 2.91 eV in r²SCAN, the Raman strengths are rough, and in our test a gap of 1.2 eV gave ZnO the wrong strongest line. They grow fast as a gap narrows, so any error in the gap shows in them, and a laser of 2.33 eV that is near the real gap, or above it, gives other strengths, by resonance.", "Its harmonic spectrum, by frozen waves, leaves it unsettled whether any mode is imaginary. The lowest came out at 9i cm⁻¹ at A."]}, "run_times": {"this_property": ["r²SCAN DFPT Γ-point phonons, permittivity and Born charges with their ground state (24 atoms, 100 k-points, further k-points of its own for the field's response): 41 s on 16 vCPUs (AMD EPYC).", "r²SCAN DFPT Raman tensors and χ⁽²⁾ with their ground state (24 atoms, 48 k-points, further k-points of its own for the field's response): 35 s on 16 vCPUs (AMD EPYC).", "Together these used 20 vCPU-minutes."]}}